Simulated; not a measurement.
{"formula": "Ti2FePt", "space_group": "P4/mmm", "property": "magnetic ground state among collinear orders", "method": {"name": "r²SCAN", "program": "dft", "known_error": "On metals of V to Ni other than oxides and halides in our tests, it told rightly whether a magnet has a net moment or is an antiferromagnet in 82 of 96, made strong magnets' net moments 14% too large on average, and gave moments to 13 of 22 that have no magnetic order. Its competing phases and elements may have used any of our builds. Put on one zero, their energies agreed within 0.13 meV per atom in nine of ten, but about one magnetic run in fifty ended in another state."}, "notes": ["The moments are spins alone, and a site's is that within a sphere whose radius is about 0.4 of its atom's shortest bond.", "The values with spin–orbit coupling rest on a further run, with no atom moved and the spins started along c. All the others leave it out.", "r²SCAN puts the magnetic metals Cr, Fe and Co too low in energy beside many of their compounds, so one that has been made can seem unstable, most of all where that element is among its competing phases.", "Plain r²SCAN's moments in the antiferromagnetic metals that we tested were about right where the measured ones are large, but 1 to 2 μB too high where those are about 2 μB or less. Plain r²SCAN also gives moments, small or large, to many metals that have no magnetic order."], "caution": "Some of these results are doubtful; see the notes after them.", "structure": {"cell": {"a": 3.034, "c": 6.354}, "sites": [["Ti", "2g", 0, 0, 0.2303], ["Fe", "1c", 0.5, 0.5, 0], ["Pt", "1d", 0.5, 0.5, 0.5]], "relaxed_in": "r²SCAN", "starting_structure": "a calculated one from the Alexandria database"}, "values": {"magnetic_order": "antiferromagnetic", "kind_of_order_is_decided_in_this_method": true, "net_moment_μB_per_formula_unit": 0.0, "site_moments_μB": {"Ti": [0.53, -0.53], "Fe": [2.05, -2.05]}, "with_spin_orbit": {"sizes_of_spin_moments_μB": {"Ti": 0.51, "Fe": 2.06}}, "without_it_on_the_same_k_points": {"sizes_of_spin_moments_μB": {"Ti": 0.52, "Fe": 2.06}}, "list_of_orders": [{"order": "the ground state's order (spins opposed in none of the Fe–Fe pairs at 3.03 Å and all at 6.35 Å)", "energy_meV_per_magnetic_atom": -33}, {"order": "parallel spins on Fe with Ti opposed", "energy_meV_per_magnetic_atom": 0}, {"order": "spins opposed in half of the Fe–Fe pairs at 3.03 Å and none at 6.35 Å", "energy_meV_per_magnetic_atom": 147}, {"order": "spins opposed in all of the Fe–Fe pairs at 3.03 Å and all at 6.35 Å", "energy_meV_per_magnetic_atom": 200}]}, "ground_state": {"method": "r²SCAN", "program": "dft", "energy_above_hull_meV_per_atom": 40}, "notes_on_the_results": {"notes": ["By their coarse meshes of k-points, the list's energies can be several meV off.", "Spins are parallel out to 6.07 Å, and opposed in all of the Fe–Fe pairs at 6.35 Å and in none at 6.79 Å. The spins form alternating (001) layers, 6.4 Å apart.", "This is the lowest state found from 23 collinear starts. The list's distances and energies, per Fe, are from rougher runs with fewer k-points, on one structure close to the final one. With the two compared states relaxed and with the full k-points, this state lies 6.3 meV per Fe below parallel spins. The list leaves out further states, from +213 up."]}}